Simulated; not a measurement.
{"formula": "K3Ce3GeS8", "space_group": "R-3m", "property": "a calculation that gave no result", "of": {"calculation": "magnetocrystalline anisotropy", "settings": {"functional": "r2SCAN", "self-consistent": false}}, "method": {"name": "magnetocrystalline anisotropy, for the crystal as relaxed in r²SCAN+rVV10", "program": "dft"}, "notes": ["The remaining notes are on the crystal's structure and ground state.", "r²SCAN leaves the 4f electron of trivalent Ce at the Fermi level, which can make an insulator a metal. A partly filled 4f shell has several states in r²SCAN, and a calculation can end in one that is up to 0.1 eV per atom above the lowest.", "r²SCAN+rVV10 can give a metal moments that are too large, or that the real one lacks, and can choose the wrong order."], "caution": "The crystal's structure or ground state is in some doubt; see the notes after the results.", "structure": {"cell": {"a": 8.16, "c": 21.743}, "sites": [["K", "9d", 0.5, 0, 0.5], ["Ce", "9e", 0.5, 0, 0], ["Ge", "3a", 0, 0, 0], ["S", "6c", 0, 0, 0.2634], ["S", "18h", 0.1654, 0.8346, 0.0647]], "relaxed_in": "r²SCAN+rVV10", "starting_structure": "a calculated one from the Alexandria database"}, "ground_state": {"method": "r²SCAN+rVV10", "program": "dft", "energy_above_hull_meV_per_atom": 115, "magnetic_order": "ferromagnetic", "kind_of_order_is_decided_in_this_method": false}, "notes_on_the_results": {"notes": ["The anisotropy is not settled, since the spins' response to spin–orbit coupling could not be solved.", "The remaining notes are on the crystal's structure and ground state.", "The magnetic order is undecided, since the lowest states are too close to rank with confidence.", "The ground state's Fermi level lies less than 0.1 eV below a gap of about 0.4 eV, with 2 holes between them for every 15 atoms."]}, "run_times": {"this_calculation": ["r²SCAN single point with force-theorem magnetic anisotropy, stopped by an error (15 atoms, 98 k-points, spin-polarised): 3.8 min on 16 vCPUs (Intel Xeon)."]}}